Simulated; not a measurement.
{"material": "amorphous Si oxynitride with 73% N", "nominal_atomic_percent": {"N": 43.39, "O": 16.05, "Si": 40.56}, "how_its_cells_were_made": "The learned potential PET-MAD-S 1.6 cooled 6 melts of about 101 atoms (starting temperature 3900 to 4400 K) at 86 to 97 K/ps, with its pressure corrected to DFT's, to 45% of their starting temperature, and then to 300 K in a few ps. VASP, in r²SCAN+rVV10 without spin, then relaxed each glass's atoms and volume at 0 K. Springs kept the hot anions from pairing. So fast a quench leaves more disorder than a real glass has, and the composition may really crystallise or unmix.", "cell": "Number 3 of 6. One cell's values scatter about the glass's.", "atoms_in_the_cell": {"N": 44, "O": 16, "Si": 41}, "structure": {"method": "A learned potential's quench, last relaxed in r²SCAN+rVV10 by our DFT code.", "cubic_cell_side_angstrom": 10.547, "positions_angstrom": {"N": [[1.71, 0.65, 1.49], [5.8, 1.86, 5.88], [8.96, 4.07, 9.9], [3.34, 4.87, 8.6], [1.58, 0.16, 9.2], [6.29, 6.24, 2.83], [1.02, 4.43, 3.4], [7.42, 0.2, 7.7], [5.21, 7.97, 1.51], [7.74, 2.96, 7.4], [7.65, 3.12, 1.6], [1.34, 2.97, 8.07], [10.1, 6.69, 9.49], [3.09, 2.45, 9.99], [2.09, 7.41, 9.53], [5.54, 9.03, 6.57], [0.52, 1.54, 3.88], [0.01, 3.14, 5.76], [7.73, 8.08, 8.0], [9.56, 6.97, 6.39], [2.48, 8.81, 2.92], [9.69, 1.46, 8.67], [0.39, 6.98, 3.67], [2.44, 4.65, 5.81], [8.7, 0.92, 5.33], [4.19, 0.05, 3.2], [8.64, 9.59, 10.24], [0.83, 0.6, 6.61], [7.63, 1.69, 9.91], [9.31, 0.01, 2.53], [7.56, 6.75, 0.05], [6.78, 4.13, 4.41], [6.73, 0.27, 1.53], [0.9, 8.5, 7.58], [9.63, 5.21, 1.41], [6.11, 9.13, 9.56], [4.73, 8.03, 4.28], [6.76, 9.88, 4.14], [2.91, 9.33, 5.74], [3.62, 9.98, 0.37], [6.94, 6.96, 5.42], [5.17, 4.4, 6.48], [3.16, 6.15, 3.15], [3.74, 6.86, 7.18]], "O": [[0.43, 9.09, 5.01], [5.3, 2.36, 0.7], [7.39, 5.5, 7.68], [4.04, 3.66, 4.07], [1.46, 4.8, 10.36], [9.13, 3.3, 3.52], [0.72, 5.44, 7.53], [1.21, 6.95, 1.32], [7.89, 8.39, 1.96], [6.35, 1.91, 3.38], [3.5, 9.19, 8.28], [8.75, 8.63, 4.46], [4.57, 7.14, 9.84], [5.75, 3.73, 9.03], [8.81, 5.81, 3.89], [10.29, 2.33, 1.27]], "Si": [[10.03, 7.76, 4.89], [10.2, 5.59, 3.0], [2.18, 3.8, 9.28], [3.95, 8.52, 6.84], [0.74, 1.31, 8.16], [3.57, 9.27, 4.18], [0.12, 3.19, 4.06], [10.36, 1.39, 5.5], [7.51, 3.08, 3.29], [8.96, 5.74, 10.39], [1.03, 6.4, 10.38], [1.82, 7.26, 2.79], [0.07, 6.94, 7.76], [1.06, 4.05, 6.72], [8.4, 0.39, 9.14], [5.37, 3.3, 5.12], [7.64, 8.22, 9.68], [3.0, 10.15, 2.0], [7.2, 5.76, 4.19], [9.21, 3.55, 1.02], [6.79, 7.25, 1.55], [8.56, 2.77, 8.9], [4.69, 2.97, 9.93], [0.18, 1.05, 2.27], [6.49, 4.13, 7.54], [1.29, 9.55, 6.25], [5.9, 0.35, 3.08], [8.47, 10.21, 4.15], [4.71, 7.01, 2.91], [7.29, 1.48, 6.5], [2.71, 4.68, 4.07], [1.95, 9.0, 8.84], [3.45, 6.6, 8.87], [6.86, 1.83, 0.83], [4.78, 8.67, 10.53], [6.52, 9.34, 7.88], [6.18, 8.49, 5.04], [7.88, 6.84, 6.86], [2.51, 0.77, 10.48], [3.72, 5.16, 6.87], [8.2, 9.88, 1.37]]}}, "density": {"method": "The volume that VASP's r²SCAN+rVV10 gave after the learned potential's quench.", "known_error": "It was 4% from the measured density (root mean square) in 45 oxide glasses and dense films.", "g_per_cm3": 2.86}, "thermal_conductivity": {"method": "Calculated by the harmonic theory of Allen and Feldman, in r²SCAN+rVV10 without spin, by our plane-wave PAW DFT code. That relaxed the cell's atoms again at its volume, to 0.003 eV/Å, and found its force constants by perturbation theory, at 500 eV and Γ. They were interpolated to 4×4×4 wavevectors, with the long-ranged forces of the Born charges. A mode's diffusivity sums its couplings to the others by the heat flux, and we gave that sum's delta function a Gaussian's standard deviation of 1.8 meV, which is four spacings of the lower half of the modes. The modes have Bose–Einstein statistics, and the structure is frozen at every temperature. Anharmonicity, the long free paths of sound waves, any electrons' heat and a film's interfaces are left out.", "known_error": "It usually reads low, and it failed its check on films. For about 55 bulk oxide glasses at room temperature, it gave a median 0.8 of the measured value, and 0.65 to 1.1 for eight in ten. About a quarter of those were measured as diffusivities, which we multiplied by our own heat capacities. For 19 oxide and nitride films the median was 0.8 too, but that range was 0.5 to 1.6, and it predicted the changes between one laboratory's films no better than assuming none. In–Zn and In–Ga–Zn oxides read 0.45 to 0.75, and no oxide of Hf or Zr could be checked. Other temperatures are nearly unchecked, and the cold values can be much lower still, as Si₃N₄'s was at 100 K.", "cautions": ["Some of these results are doubtful; see the notes after them."], "at_300_k_w_per_m_k": 1.32, "along_x_y_and_z_at_300_k_w_per_m_k": [1.28, 1.3, 1.38], "by_temperature_w_per_m_k": {"100 K": 0.47, "150 K": 0.772, "200 K": 1.01, "250 K": 1.19, "300 K": 1.32, "400 K": 1.5, "500 K": 1.61, "600 K": 1.69}, "notes_on_the_results": {"cautions": ["In this cell, halving or doubling the Gaussian changes the value at 100 K by 13%."]}}, "dielectric_response": {"method": "Perturbation theory in r²SCAN+rVV10 by our DFT code, on a shifted 2×2×2 mesh, with the ions' part from the harmonic modes at Γ. One soft mode can dominate that part in a cell.", "known_error": "These weren't themselves checked against measurements. In 356 oxide cells both constants were a median 2% above those of a method in VASP, whose static constant erred by about 25% against measured oxides. That one was 1.6 to 1.8 times too high for five of nine films with much La or Zr, and only 0.4 to 0.6 of the four highest measured constants, those of Nb₂O₅, SrTa₂O₆, LaLuO₃ and a bismuth borate.", "electronic_dielectric_constant": 3.54, "static_dielectric_constant": 7.57, "mean_born_charges_e": {"N": -2.34, "O": -2.0, "Si": 3.29}}, "run_times": ["r²SCAN+rVV10 relaxation, perturbation theory with a field and Allen–Feldman sums in our DFT code (101 atoms): 327 s on 16 vCPUs (AMD EPYC)."]}